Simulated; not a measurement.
{"formula": "Ba2Sr6In", "space_group": "Pm", "property": "altermagnetism and spin splitting", "method": {"name": "r²SCAN", "program": "dft", "known_error": "Its classing of a given order agreed with a second analysis for all 137 antiferromagnets in our tests, so it is as sure as the calculated order and structure."}, "notes": ["These values belong to the calculated collinear order, which may well not be the real one, and another order would have others."], "caution": "The crystal's structure or ground state is in some doubt; see the notes after the results.", "structure": {"cell": {"a": 10.848, "b": 4.401, "c": 10.854, "beta": 106.43}, "sites": [["Ba", "1a", 0, 0, 0], ["Ba", "1a", 0.2538, 0, 0.7469], ["Sr", "1a", 0.4148, 0, 0.1674], ["Sr", "1a", 0.5477, 0, 0.5723], ["Sr", "1a", 0.8225, 0, 0.2896], ["Sr", "1b", 0.1913, 0.5, 0.3781], ["Sr", "1b", 0.6293, 0.5, 0.943], ["Sr", "1b", 0.8899, 0.5, 0.6296], ["In", "1b", 0.6166, 0.5, 0.3633]], "relaxed_in": "r²SCAN", "starting_structure": "a calculated one from the Alexandria database"}, "values": {"is_altermagnet": false, "largest_spin_moment_within_a_sphere_μB": 0.11}, "ground_state": {"method": "r²SCAN", "program": "dft", "energy_above_hull_meV_per_atom": 45, "magnetic_order": "antiferromagnetic"}, "notes_on_the_results": {"notes": ["In the calculated order, spins are parallel out to 6.61 Å, and opposed in all of the Ba1–Sr5 pairs at 7.36 Å and in all of the Sr4–Sr5 pairs at 7.59 Å. An element's sites are numbered as they come in the structure. The real crystal's pattern can be another.", "It isn't an altermagnet, since a translation takes one spin's atoms to the other's, which makes the two spins' bands the same at every k-point. None of the orders that were searched is one.", "The remaining notes are on the crystal's structure and ground state.", "The crystal's relaxation began in space group Amm2 with 9 atoms in the primitive cell, and didn't keep that symmetry.", "DFT often gives a metal weak moments that the real one lacks, so this one's may not be real."]}}